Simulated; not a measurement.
{"formula": "Tb6Ni2Sn", "space_group": "Immm", "property": "optical response and colour of a metal", "method": {"name": "r²SCAN", "program": "our DFT code", "known_error": "In our tests on 21 metals, its reflectance near 633 nm missed the measured one by 4 percentage points in the median, but by 19 to 28 in copper, TiN and AuAl₂, and in an earlier test by 38 in VN."}, "notes": ["The spectrum is that of independent particles, without local fields or spin–orbit coupling. The free electrons' damping isn't calculated, but taken as 0.1 eV. The transitions between bands are smeared by 0.1 eV, and their lifetimes, which would smooth peaks and dips, are left out.", "A reflectance is a flat surface's at normal incidence, and the colour is that of its mirror reflection in daylight. They and ε are means over polarisations. The film is free-standing and has that mean ε, and the sunlight is AM1.5G. The sphere is far smaller than the wavelength, and a value for a range is a mean over photon energy.", "The 4f electrons of Tb are held in the core, so every transition from or to them is missing.", "The lowest plasmon is taken as the first energy at which ε₁ rises through zero with an ε₂ under 2, or under 5 if that zero is sharp. The strongest peak of energy loss can lie far higher. Over 8 eV ε₁ often grazes zero, so the plasmon can be many eV wide, and another zero could have counted. Its energy hasn't been tested against measurement.", "The remaining notes are on the crystal's structure and ground state.", "Tb is calculated as trivalent, with its 4f electrons held in the core, so their moment and levels are left out. Its PAW file is pslibrary's, regenerated with an added f projector that was set by agreement with VASP.", "The ground state's values with spin–orbit coupling are our DFT code's without it, plus the changes that VASP finds in r²SCAN, since our DFT code can't add it with our PAW files that hold 4f electrons in the core."], "structure": {"cell": {"a": 9.289, "b": 9.79, "c": 10.123}, "sites": [["Tb", "8l", 0, 0.2947, 0.229], ["Tb", "8m", 0.1909, 0, 0.1743], ["Tb", "8n", 0.2948, 0.3192, 0], ["Ni", "4g", 0, 0.1438, 0], ["Ni", "4i", 0, 0, 0.3759], ["Sn", "2b", 0, 0.5, 0.5], ["Sn", "2d", 0.5, 0, 0.5]], "relaxed_in": "r²SCAN", "starting_structure": "a calculated one from the Materials Project"}, "values": {"unscreened_plasma_energy_of_free_electrons_eV": 1.79, "least_unscreened_plasma_energy_over_polarisations_eV": 1.57, "polarisation_of_plasmon_and_onset": "along a", "lowest_plasmon_eV": 13.06, "interband_onset_eV": null, "reflectance_percent": {"450 nm": 51, "550 nm": 50, "633 nm": 54, "650 nm": 55}, "permittivity_at_633_nm": {"ε1": -2.2, "ε2": 18}, "interband_ε2": {"0.5 eV": 72, "0.75 eV": 51, "1 eV": 35, "1.25 eV": 26, "1.5 eV": 24, "2 eV": 17, "3 eV": 12, "5 eV": 6.2}, "plasmonic_quality_−ε1/ε2_at_633_nm": 0.13, "colour_CIELAB": {"L*": 77, "a*": 3, "b*": 1, "C*": 3}, "sunlight_absorbed_by_an_opaque_piece_percent": 43, "daylight_through_a_10_nm_film_percent": 28, "width_of_hyperbolic_range_eV": 0.0, "absorption_of_a_small_sphere_in_water_um2_per_um3": {"400 to 700 nm": 18, "700 to 1350 nm": 5.7}, "mean_interband_ε2_from_800_to_2500_nm": 39}, "ground_state": {"method": "r²SCAN", "program": "our DFT code", "energy_above_hull_meV_per_atom": 39, "magnetic_order_without_4f_moments": "none"}, "notes_on_the_results": {"notes": ["The free electrons' plasma energy is 1.79 eV (1.9 along a, 1.6 along b and 1.9 along c). The plasmon is given for light polarised along a, where the crystal conducts best. That polarisation's ε₁ first rises through zero at 0.21 eV, but with an ε₂ of 159 that is too damped to count as a plasmon. The lowest zero that is sharp, or has little loss, is the plasmon at 13.06 eV.", "For light polarised along a, the ε₂ of the transitions between bands is already over 1 at 0.3 eV, the lowest energy that is looked at, so no onset is given. A clear window, in which it stays under 1 just above the plasmon, is looked for only where the plasmon lies under 5 eV.", "At 633 nm, by axis, ε is 1.7 + 17i along a, −1.3 + 17i along b and −7.0 + 18i along c. Depending on the polarisation, it reflects 49% along a, 53% along b and 61% along c, a contrast of 11 points by the unrounded values.", "The absorption of a small sphere of it in water has no strong, clear peak between 0.5 and 5 eV, but rises to 83 μm² per μm³ by 5 eV. The sphere's plasmon needs ε₁ near −3.5 and a small ε₂.", "From 1.31 eV to 2.60 eV, ε₁ is negative for one polarisation and positive for another, and that is the widest of several such stretches. But to count as hyperbolic it has to be larger in size than ε₂ in both, and no such range is 0.05 eV wide. Within that stretch it comes nearest at 1.88 eV, where ε is 2.1 + 17i along a, −1.2 + 17i along b and −7.7 + 22i along c."]}, "run_times": {"this_property": ["Our DFT code, r²SCAN single point with independent-particle optics (18 atoms, 5×5×5 k-mesh, 324 bands, k·p interpolation between the k-points): 99 s on 16 vCPUs (AMD EPYC)."]}}